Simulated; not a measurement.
{"formula": "MnNi3Rh4", "space_group": "Pmma", "property": "orbital make-up of the electronic states", "method": {"name": "r²SCAN, with Löwdin's projections of the states", "program": "our DFT code", "known_error": "In our tests on 61 crystals, our DFT code and VASP agreed within 0.05 eV on a centre and 1 point on a share nine times in ten, but another choice of orbitals often changes a share by 10 to 60% of itself, and typically moves a centre by 0.1 eV, or by 0.3 for an early metal's d and 0.7 for a metal's p."}, "notes": ["Our DFT code projects the states on free atoms' orbitals, made orthogonal by Löwdin's method, and our own script averages over energy, so counts and shares are approximate.", "A shell's centre is the mean energy of the middle 80% of its filled states, over all its element's atoms, and its marks are the means around their 10% and 90% points. Its count includes its share of the bonds, so a formally empty shell has one too.", "Energies are from the Fermi level, and states are counted down to −12 eV. A shell may have gaps between its marks, so its centre is a mean and needn't be a level. Weight in a distant band can pull a mark far out, and the centre too.", "Densities of states are of both spins, and are converged to about 5%, except beside narrow peaks and in dips. Those at the Fermi level are averaged over about 0.1 eV, so beside a steep edge they take in its tail.", "The rest of the states lies in shells that aren't named, such as most elements' outer s, or in no orbital, as between the atoms. Most metals' empty p shells aren't projected on, so their neighbours' counts and shares take in part of that weight.", "The remaining notes are on the crystal's structure and ground state.", "r²SCAN can give a metal moments that are too large, or that the real one lacks, and can choose the wrong order."], "caution": "The crystal's structure or ground state is in some doubt; see the notes after the results.", "values": {"filled_shells": {"Mn 3d": {"electrons_per_atom": 5.5, "centre_eV": -2.92, "lower_mark_eV": -4.9, "upper_mark_eV": -0.8}, "Ni 3d": {"electrons_per_atom": 8.7, "centre_eV": -2.17, "lower_mark_eV": -4.2, "upper_mark_eV": -0.6}, "Rh 4d": {"electrons_per_atom": 8.3, "centre_eV": -2.91, "lower_mark_eV": -5.1, "upper_mark_eV": -0.6}}, "states_at_the_fermi_level_per_eV_per_atom": 1.03, "mean_states_per_eV_per_atom_in_ranges_from_the_fermi_level": {"−1.5 to 0 eV": 1.6, "−0.3 to 0 eV": 1.18, "0 to 0.3 eV": 0.99, "0 to 1.5 eV": 0.77}, "shares_at_the_fermi_level_percent": {"Rh 4d": 47, "Ni 3d": 40, "Mn 3d": 5, "the rest": 8}, "states_at_the_fermi_level_per_eV_per_atom_of_its_element": {"Mn 3d": 0.42, "Ni 3d": 1.09, "Rh 4d": 0.98}}, "structure": {"cell": {"a": 8.528, "b": 5.337, "c": 4.469}, "sites": [["Mn", "2a", 0, 0, 0], ["Ni", "2b", 0, 0.5, 0], ["Ni", "2e", 0.25, 0, 0.3548], ["Ni", "2f", 0.25, 0.5, 0.3416], ["Rh", "4h", 0, 0.2533, 0.5], ["Rh", "4k", 0.25, 0.2528, 0.8564]], "relaxed_in": "r²SCAN", "starting_structure": "a calculated one from the Alexandria database"}, "ground_state": {"method": "r²SCAN", "program": "our DFT code", "energy_above_hull_meV_per_atom": 59, "magnetic_order": "ferrimagnetic"}, "notes_on_the_results": {"notes": ["Within 1.5 eV of the Fermi level the density of states, per eV and atom and averaged over about 0.1 eV, is highest (1.97) at −1.15 eV. Within 1.5 eV of the Fermi level it is lowest (0.42) at the upper end of that range.", "The remaining notes are on the crystal's structure and ground state.", "In its magnetic order, a distortion shifts atoms by up to 0.04 Å, which is averaged out in the structure that is given."]}, "run_times": {"this_property": ["Our DFT code, r²SCAN single point with density of states (32 atoms, 100 k-points, 800-point k-mesh for the density of states, spin-polarised): 35 min on 16 vCPUs (Intel Xeon)."]}}